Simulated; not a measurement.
{"material": "Ir on AlGaN₂(10-10)", "family": "contacts to nitride semiconductors", "design": {"semiconductor": "AlGaN2", "face": "(10-10)", "contact": "Ir"}, "name": "Ir on AlGaN₂(10-10)", "semiconductor": "AlGaN2", "semiconductor_face": "(10-10)", "contact": "Ir", "contact_structure": "fcc", "contact_space_group": "Fm-3m", "spin": "none, so any magnetic order is left out", "terminating_element": null, "segregated_element": null, "method": "Periodic cells of alternating semiconductor and contact, each with two interfaces and its own orientation of the contact, which takes the strain. The learned potential PET-MAD chose each cell's endings and arrangement. Our DFT code then relaxed all but the semiconductor's middle in r²SCAN (PAW, 480 eV). A barrier joins r²SCAN's Fermi level to the bulk's HSE06 band edges through the electrostatic potential in that middle, with spin–orbit coupling in the valence edge. It is the named face's, and the interface energy is the mean of that face's and the opposite one's. The interface energy is against the bulk semiconductor and the strained contact, whose strain energy is the learned potential's, at the chemical potentials given, which are in the middle of any range that is left free, and against the pure element for any added atoms. That with no reservoir has each cell at the potentials that favour it least, of those that the two crystals allow with the difference between the two mixed elements held as given. A relaxation has settled once its forces are under 0.12 eV/Å and the next step promises under 0.03 eV, or once they are under 0.35 eV/Å and two steps have gained under 0.03 eV.", "check_against_measurements": {"summary": "This method failed its comparison with measurements on such contacts. Against published electron barriers of 13 contacts on GaN and AlN, it was 1.16 eV off (root mean square), though studies of n-type and p-type layers differ by more than that among themselves. Within one study, the difference between two contacts was 1.00 eV off, which is worse than the 0.42 eV of predicting none. AlGaN₂, BN, most compounds and interface energies are unchecked. That comparison came before the search was made to favour stoichiometric faces, and a rerun of most of its cases was still worse than predicting none. The calculated gaps of GaN and AlN are 3.15 and 5.61 eV, against a measured 3.43 (Liu et al., MRS Proceedings) and 6.02 (Physical Review B 82, 075208, 2010). So these values are this method's, and aren't known to be a real contact's.", "properties": {}}, "notes": ["this face is nonpolar, but the ordered crystal's two sides differ, so the barrier is one side's, and is rough, as the potential's slope in the semiconductor's middle is followed in a straight line to the face", "every interface is clean and at 0 K; the search lets the outer 3 to 4 Å of each crystal mix, which for a reactive metal can take up most or all of the contact, as that may be only 11 Å thick", "the search is short and can miss the lowest arrangement, and the barriers have no image lowering or band bending", "the k-mesh is shifted to leave out the zone's centre, so states at a band's very edge aren't sampled; a negative barrier means that the Fermi level lies in the band, and its size is rough", "VASP supplied the band edges' small steps from the k-mesh to the true extrema, and the spin–orbit shift", "the two mixed elements' chemical potentials differ as the energies of formation of AlN and GaN do, or as nearly as the contact allows", "in choosing the cells, any more or less N than a stoichiometric face has was priced at whichever end of the semiconductor's range of chemical potentials favours it least", "AlGaN₂ is an ordered crystal, which stands for the alloy with equal parts"], "electron_barrier_eV": 2.34, "hole_barrier_eV": 1.84, "hse06_band_gap_eV": 4.18, "interface_energy_J_per_m2": 2.74, "interface_energy_with_no_reservoir_J_per_m2": 2.8, "values_are": "means over the cells", "cells_without_a_result": 0, "barrier_standard_error_eV": 0.16, "barrier_standard_error_is": "from the 0.27 eV by which such a contact's cells usually scatter", "chemical_potentials_against_the_elements_eV": {"Al": -2.6, "Ga": -0.65, "N": -0.65, "Ir": 0.0}, "cells": [{"contact_face": "(311)", "contact_strains_percent": [0.2, -2.1], "area_angstrom2": 48.1, "formula": "Al27Ga28Ir44N54", "electron_barrier_eV": 2.38, "hole_barrier_eV": 1.8, "interface_energy_J_per_m2": 2.7, "rough_electron_barrier_at_the_opposite_face_eV": 2.01, "k_mesh": [4, 4, 1], "largest_force_eV_per_angstrom": 0.081, "relaxation_settled": true, "thickest_mixed_layer_angstrom": 0.0, "contact_atoms": 44, "contact_atoms_over_3.6_angstrom_from_the_semiconductors": 29, "structure_from_the_learned_potential": {"lattice_angstrom": [[3.145, 5.098, 0.0], [-6.291, 5.098, 0.0], [-0.765, 1.644, 38.491]], "species": ["Ir", "Ir", "Ir", "Ir", "Ir", "Ir", "Ir", "Ir", "Ir", "Ir", "Ir", "Ir", "Al", "N", "N", "Al", "N", "Al", "Ga", "N", "Ga", "Ga", "N", "N", "N", "Al", "N", "Al", "N", "Al", "N", "N", "N", "Ga", "Ga", "Ga", "Al", "N", "Al", "N", "Al", "N", "Ga", "N", "Ga", "N", "Ga", "N", "Al", "N", "Al", "N", "Al", "N", "Ga", "N", "Ga", "N", "Ga", "N", "Al", "N", "Al", "N", "Al", "N", "Ga", "N", "Ga", "N", "Ga", "N", "Al", "N", "Al", "N", "Al", "N", "Ga", "N", "Ga", "N", "Ga", "N", "Al", "N", "Al", "N", "Al", "N", "Ga", "N", "Ga", "N", "Ga", "N", "Al", "Al", "Al", "N", "N", "N", "N", "N", "Ga", "Ga", "Ga", "N", "Al", "N", "Al", "N", "N", "Al", "N", "Ga", "N", "Ga", "N", "Ga", "Ga", "Ir", "Ir", "Ir", "Ir", "Ir", "Ir", "Ir", "Ir", "Ir", "Ir", "Ir", "Ir", "Ir", "Ir", "Ir", "Ir", "Ir", "Ir", "Ir", "Ir", "Ir", "Ir", "Ir", "Ir", "Ir", "Ir", "Ir", "Ir", "Ir", "Ir", "Ir", "Ir"], "cartesian_positions_angstrom": [[-0.035, 4.414, -15.668], [-0.884, 7.025, -15.643], [0.732, 1.882, -15.637], [-4.752, 4.425, -15.578], [-1.583, 2.581, -14.49], [-2.372, 5.239, -14.356], [2.352, 5.03, -14.332], [0.065, 5.849, -13.524], [-4.753, 5.813, -13.399], [-3.098, 7.774, -13.397], [0.599, 3.266, -13.335], [-3.756, 3.264, -13.295], [-3.113, 10.188, -11.394], [-3.146, 8.293, -11.37], [0.039, 3.228, -11.34], [-3.181, 5.144, -11.318], [-3.18, 3.263, -11.321], [-0.015, 5.097, -11.211], [-1.572, 2.533, -10.544], [1.616, 5.686, -10.449], [-1.586, 7.641, -10.435], [-4.707, 7.634, -10.433], [-1.61, 5.695, -10.412], [-4.735, 5.695, -10.378], [-1.574, 3.196, -8.686], [1.595, 5.112, -8.608], [1.584, 3.221, -8.631], [-1.589, 5.087, -8.597], [-1.583, 8.304, -8.623], [-4.724, 5.094, -8.577], [0.0, 5.672, -7.732], [-3.149, 5.674, -7.702], [0.001, 0.592, -7.702], [-0.004, 2.557, -7.732], [0.007, 7.639, -7.733], [-3.148, 7.639, -7.704], [-3.145, 5.1, -5.886], [-3.143, 3.205, -5.915], [-0.001, 0.012, -5.888], [-3.146, 8.312, -5.9], [0.002, 5.107, -5.899], [-0.002, 3.213, -5.914], [-1.573, 7.647, -4.994], [-1.573, 5.681, -4.994], [1.573, 2.55, -4.994], [-4.718, 5.681, -4.994], [-1.573, 2.55, -4.994], [1.573, 5.681, -4.994], [-1.573, 5.109, -3.178], [-1.573, 3.217, -3.178], [-4.718, 5.109, -3.178], [-1.573, 8.314, -3.178], [1.573, 5.109, -3.178], [1.573, 3.217, -3.178], [-3.145, 2.55, -2.27], [0.0, 5.681, -2.27], [-3.145, 7.647, -2.27], [-3.145, 5.681, -2.27], [0.0, 2.55, -2.27], [0.0, 0.584, -2.27], [0.0, 5.109, -0.454], [0.0, 3.217, -0.454], [-3.145, 5.109, -0.454], [-3.145, 3.217, -0.454], [0.0, 0.012, -0.454], [-3.145, 8.314, -0.454], [-1.573, 2.55, 0.454], [1.573, 5.681, 0.454], [-1.573, 7.647, 0.454], [-1.573, 5.681, 0.454], [1.573, 2.55, 0.454], [-4.718, 5.681, 0.454], [1.573, 5.109, 2.27], [1.573, 3.217, 2.27], [-1.573, 5.109, 2.27], [-1.573, 3.217, 2.27], [-4.718, 5.109, 2.27], [-1.573, 8.314, 2.27], [0.0, 2.55, 3.178], [0.0, 0.584, 3.178], [-3.145, 2.55, 3.178], [0.0, 5.681, 3.178], [-3.145, 7.647, 3.178], [-3.145, 5.681, 3.178], [0.0, 0.012, 4.994], [-3.145, 8.314, 4.994], [0.0, 5.109, 4.994], [0.0, 3.217, 4.994], [-3.145, 5.109, 4.994], [-3.145, 3.217, 4.994], [1.568, 2.553, 5.893], [-4.717, 5.688, 5.89], [-1.573, 2.557, 5.914], [1.562, 5.691, 5.9], [-1.568, 7.645, 5.893], [-1.565, 5.679, 5.908], [-4.717, 5.112, 7.696], [1.553, 5.126, 7.714], [-1.554, 5.104, 7.724], [1.566, 3.229, 7.706], [-1.562, 8.314, 7.708], [-1.575, 3.211, 7.753], [-0.015, 0.622, 8.561], [-3.128, 5.675, 8.588], [-3.146, 7.633, 8.568], [-0.015, 7.636, 8.649], [0.018, 2.58, 8.648], [-0.005, 5.675, 8.704], [3.12, 5.129, 10.329], [-3.141, 8.347, 10.34], [-3.123, 5.101, 10.392], [-3.18, 3.204, 10.5], [0.047, 3.241, 10.508], [0.0, 5.126, 10.585], [-4.721, 5.762, 11.074], [-1.548, 2.569, 11.352], [1.636, 5.703, 11.361], [-1.665, 7.644, 11.391], [-1.634, 5.702, 11.412], [-4.628, 7.709, 11.42], [-4.877, 4.977, 12.759], [2.13, 5.602, 13.438], [-2.241, 5.598, 13.497], [-3.156, 8.162, 13.544], [-1.618, 3.059, 13.726], [0.773, 3.764, 14.679], [-3.895, 3.785, 14.737], [-0.012, 6.338, 14.728], [-4.697, 6.359, 14.765], [-2.356, 7.03, 15.821], [-3.155, 9.58, 15.831], [-0.75, 1.89, 15.853], [-1.56, 4.51, 15.903], [1.572, 2.645, 17.094], [-3.937, 5.178, 17.076], [0.004, 7.707, 17.081], [0.783, 5.161, 17.047], [-0.016, 0.757, 18.199], [-2.377, 8.412, 18.192], [-1.585, 5.866, 18.206], [-0.791, 3.306, 18.19], [1.562, 4.011, 19.397], [-3.952, 6.554, 19.378], [-3.162, 4.012, 19.378], [0.772, 6.554, 19.368], [-0.035, 2.144, 20.545], [-5.538, 4.699, 20.584], [-1.579, 7.252, 20.541], [-0.797, 4.696, 20.538], [1.562, 5.376, 21.734], [-3.969, 7.942, 21.738], [-3.154, 5.41, 21.704], [-2.379, 2.838, 21.694]]}, "structure_relaxed_in_r2scan": {"lattice_angstrom": [[3.145, 5.098, 0.0], [-6.291, 5.098, 0.0], [-0.784, 1.628, 38.467]], "species": ["Ir", "Ir", "Ir", "Ir", "Ir", "Ir", "Ir", "Ir", "Ir", "Ir", "Ir", "Ir", "Al", "N", "N", "Al", "N", "Al", "Ga", "N", "Ga", "Ga", "N", "N", "N", "Al", "N", "Al", "N", "Al", "N", "N", "N", "Ga", "Ga", "Ga", "Al", "N", "Al", "N", "Al", "N", "Ga", "N", "Ga", "N", "Ga", "N", "Al", "N", "Al", "N", "Al", "N", "Ga", "N", "Ga", "N", "Ga", "N", "Al", "N", "Al", "N", "Al", "N", "Ga", "N", "Ga", "N", "Ga", "N", "Al", "N", "Al", "N", "Al", "N", "Ga", "N", "Ga", "N", "Ga", "N", "Al", "N", "Al", "N", "Al", "N", "Ga", "N", "Ga", "N", "Ga", "N", "Al", "Al", "Al", "N", "N", "N", "N", "N", "Ga", "Ga", "Ga", "N", "Al", "N", "Al", "N", "N", "Al", "N", "Ga", "N", "Ga", "N", "Ga", "Ga", "Ir", "Ir", "Ir", "Ir", "Ir", "Ir", "Ir", "Ir", "Ir", "Ir", "Ir", "Ir", "Ir", "Ir", "Ir", "Ir", "Ir", "Ir", "Ir", "Ir", "Ir", "Ir", "Ir", "Ir", "Ir", "Ir", "Ir", "Ir", "Ir", "Ir", "Ir", "Ir"], "cartesian_positions_angstrom": [[-0.037, 4.449, -15.654], [-0.879, 7.045, -15.623], [0.725, 1.902, -15.625], [-4.752, 4.449, -15.592], [-1.576, 2.614, -14.486], [-2.334, 5.224, -14.38], [2.385, 5.064, -14.365], [0.084, 5.876, -13.52], [-4.701, 5.852, -13.402], [-3.061, 7.841, -13.431], [0.63, 3.293, -13.317], [-3.736, 3.302, -13.265], [-3.105, 10.208, -11.417], [-3.154, 8.307, -11.386], [0.036, 3.239, -11.324], [-3.186, 5.153, -11.312], [-3.182, 3.28, -11.286], [-0.023, 5.109, -11.23], [-1.57, 2.535, -10.538], [1.613, 5.689, -10.452], [-1.596, 7.648, -10.441], [-4.709, 7.636, -10.44], [-1.613, 5.702, -10.405], [-4.741, 5.7, -10.364], [-1.573, 3.198, -8.678], [1.593, 5.114, -8.622], [1.585, 3.222, -8.627], [-1.591, 5.091, -8.604], [-1.589, 8.305, -8.618], [-4.729, 5.098, -8.58], [0.0, 5.675, -7.731], [-3.15, 5.674, -7.696], [-0.003, 0.593, -7.697], [-0.003, 2.556, -7.734], [0.005, 7.638, -7.738], [-3.151, 7.637, -7.703], [-3.146, 5.099, -5.888], [-3.144, 3.204, -5.915], [-0.002, 0.011, -5.89], [-3.146, 8.311, -5.897], [0.001, 5.107, -5.903], [-0.002, 3.213, -5.913], [-1.573, 7.647, -4.994], [-1.573, 5.681, -4.994], [1.573, 2.55, -4.994], [-4.718, 5.681, -4.994], [-1.573, 2.55, -4.994], [1.573, 5.681, -4.994], [-1.573, 5.109, -3.178], [-1.573, 3.217, -3.178], [-4.718, 5.109, -3.178], [-1.573, 8.314, -3.178], [1.573, 5.109, -3.178], [1.573, 3.217, -3.178], [-3.145, 2.55, -2.27], [0.0, 5.681, -2.27], [-3.145, 7.647, -2.27], [-3.145, 5.681, -2.27], [0.0, 2.55, -2.27], [0.0, 0.584, -2.27], [0.0, 5.109, -0.454], [0.0, 3.217, -0.454], [-3.145, 5.109, -0.454], [-3.145, 3.217, -0.454], [0.0, 0.012, -0.454], [-3.145, 8.314, -0.454], [-1.573, 2.55, 0.454], [1.573, 5.681, 0.454], [-1.573, 7.647, 0.454], [-1.573, 5.681, 0.454], [1.573, 2.55, 0.454], [-4.718, 5.681, 0.454], [1.573, 5.109, 2.27], [1.573, 3.217, 2.27], [-1.573, 5.109, 2.27], [-1.573, 3.217, 2.27], [-4.718, 5.109, 2.27], [-1.573, 8.314, 2.27], [0.0, 2.55, 3.178], [0.0, 0.584, 3.178], [-3.145, 2.55, 3.178], [0.0, 5.681, 3.178], [-3.145, 7.647, 3.178], [-3.145, 5.681, 3.178], [0.0, 0.012, 4.994], [-3.145, 8.314, 4.994], [0.0, 5.109, 4.994], [0.0, 3.217, 4.994], [-3.145, 5.109, 4.994], [-3.145, 3.217, 4.994], [1.568, 2.55, 5.895], [-4.716, 5.686, 5.886], [-1.572, 2.554, 5.918], [1.564, 5.689, 5.898], [-1.567, 7.641, 5.895], [-1.564, 5.677, 5.904], [-4.715, 5.103, 7.693], [1.555, 5.118, 7.715], [-1.551, 5.096, 7.724], [1.567, 3.221, 7.705], [-1.556, 8.305, 7.708], [-1.572, 3.203, 7.758], [-0.01, 0.612, 8.554], [-3.126, 5.668, 8.575], [-3.144, 7.625, 8.57], [-0.012, 7.625, 8.662], [0.023, 2.568, 8.658], [-0.001, 5.666, 8.697], [3.123, 5.118, 10.33], [-3.133, 8.338, 10.336], [-3.118, 5.087, 10.379], [-3.178, 3.195, 10.511], [0.049, 3.225, 10.514], [0.008, 5.108, 10.587], [-4.71, 5.756, 11.059], [-1.544, 2.529, 11.358], [1.642, 5.688, 11.347], [-1.667, 7.626, 11.388], [-1.63, 5.701, 11.371], [-4.623, 7.704, 11.418], [-4.859, 4.994, 12.749], [2.203, 5.662, 13.493], [-2.196, 5.65, 13.484], [-3.203, 8.193, 13.556], [-1.65, 3.107, 13.719], [0.739, 3.791, 14.657], [-3.941, 3.794, 14.732], [-0.033, 6.362, 14.718], [-4.739, 6.382, 14.747], [-2.384, 7.047, 15.816], [-3.181, 9.606, 15.835], [-0.785, 1.928, 15.84], [-1.582, 4.535, 15.886], [1.557, 2.664, 17.071], [-3.961, 5.196, 17.044], [-0.009, 7.738, 17.071], [0.766, 5.183, 17.024], [-0.022, 0.786, 18.192], [-2.398, 8.429, 18.202], [-1.59, 5.89, 18.203], [-0.801, 3.334, 18.198], [1.55, 4.025, 19.384], [-3.967, 6.572, 19.365], [-3.179, 4.03, 19.358], [0.754, 6.566, 19.353], [-0.046, 2.163, 20.522], [-5.545, 4.712, 20.562], [-1.586, 7.268, 20.517], [-0.815, 4.702, 20.53], [1.55, 5.395, 21.706], [-3.974, 7.96, 21.719], [-3.171, 5.425, 21.687], [-2.379, 2.849, 21.677]]}}, {"contact_face": "(311)", "contact_strains_percent": [3.5, 1.1], "area_angstrom2": 64.1, "formula": "Al36Ga38Ir55N73", "electron_barrier_eV": 2.52, "hole_barrier_eV": 1.67, "interface_energy_J_per_m2": 2.67, "rough_electron_barrier_at_the_opposite_face_eV": 2.39, "k_mesh": [4, 4, 1], "largest_force_eV_per_angstrom": 0.114, "relaxation_settled": true, "thickest_mixed_layer_angstrom": 0.0, "contact_atoms": 55, "contact_atoms_over_3.6_angstrom_from_the_semiconductors": 33, "structure_from_the_learned_potential": {"lattice_angstrom": [[-6.291, 0.0, 0.0], [-3.145, -10.195, 0.0], [2.87, 4.315, 38.279]], "species": ["Ir", "Ir", "Ir", "Ir", "Ir", "Ir", "Ir", "Ir", "Ir", "Ir", "Ir", "Ir", "Ir", "Ir", "Ir", "N", "Ga", "N", "N", "Al", "Al", "Al", "Al", "N", "N", "Ga", "Ga", "N", "N", "Ga", "N", "N", "Ga", "N", "N", "Al", "Al", "Al", "Al", "N", "N", "Ga", "N", "Ga", "N", "N", "N", "Ga", "Ga", "Al", "N", "Al", "N", "Al", "N", "Al", "N", "Ga", "N", "Ga", "N", "Ga", "N", "Ga", "N", "Al", "N", "Al", "N", "Al", "N", "Al", "N", "Ga", "N", "Ga", "N", "Ga", "N", "Ga", "N", "Al", "N", "Al", "N", "Al", "N", "Al", "N", "Ga", "N", "Ga", "N", "Ga", "N", "Ga", "N", "Al", "N", "Al", "N", "Al", "N", "Al", "N", "Ga", "N", "Ga", "N", "Ga", "N", "Ga", "N", "Al", "N", "Al", "N", "Al", "N", "Al", "N", "Ga", "N", "Ga", "N", "Ga", "N", "Ga", "N", "Al", "Al", "N", "N", "Al", "Al", "N", "N", "N", "N", "Ga", "Ga", "Ga", "N", "Ga", "N", "Al", "Al", "N", "N", "N", "N", "Al", "Al", "N", "N", "Ga", "Ga", "N", "N", "Ga", "Ga", "Ga", "Ir", "Ir", "Ir", "Ir", "Ir", "Ir", "Ir", "Ir", "Ir", "Ir", "Ir", "Ir", "Ir", "Ir", "Ir", "Ir", "Ir", "Ir", "Ir", "Ir", "Ir", "Ir", "Ir", "Ir", "Ir", "Ir", "Ir", "Ir", "Ir", "Ir", "Ir", "Ir", "Ir", "Ir", "Ir", "Ir", "Ir", "Ir", "Ir", "Ir"], "cartesian_positions_angstrom": [[-7.868, -8.056, -15.818], [-2.865, -0.012, -15.781], [-3.432, -6.148, -15.75], [-5.43, -4.022, -15.73], [-1.004, -2.009, -15.724], [-5.354, -7.804, -14.753], [-4.788, -1.699, -14.66], [-3.606, -9.879, -14.654], [-2.881, -3.733, -14.609], [-7.3, -5.582, -14.557], [-7.331, -9.519, -13.606], [-4.753, -5.36, -13.592], [-2.469, -1.412, -13.509], [-2.931, -7.373, -13.4], [-6.582, -3.146, -13.38], [-2.908, -9.325, -12.917], [-6.654, -7.265, -12.82], [-6.289, -1.963, -11.54], [-3.078, -1.814, -11.477], [-3.221, -5.127, -11.38], [-6.294, -0.052, -11.308], [-3.191, 0.047, -11.295], [-6.251, -5.007, -11.297], [-3.126, -6.996, -11.307], [-6.319, -6.888, -11.043], [-4.677, -2.527, -10.602], [-1.572, -2.552, -10.54], [-1.625, -4.499, -10.514], [-4.727, -9.612, -10.447], [-4.692, -7.663, -10.408], [-4.692, -4.462, -10.393], [-7.901, -9.629, -10.355], [-7.916, -7.675, -10.31], [-4.706, -1.9, -8.712], [-1.564, -1.896, -8.693], [-1.588, -5.079, -8.636], [-1.577, -0.004, -8.616], [-4.709, -5.082, -8.596], [-4.721, -0.022, -8.572], [-4.699, -6.984, -8.597], [-7.89, -6.97, -8.549], [-6.28, -2.552, -7.764], [-6.3, -4.514, -7.735], [-3.141, -2.547, -7.756], [-6.288, -9.614, -7.71], [-3.14, -4.505, -7.714], [-3.156, -9.625, -7.702], [-6.286, -7.641, -7.7], [-3.157, -7.657, -7.664], [-3.142, -5.081, -5.894], [-3.148, -6.976, -5.876], [-6.294, -5.082, -5.903], [-6.289, -6.979, -5.894], [-3.148, -10.198, -5.89], [-6.289, -1.897, -5.929], [-6.288, -10.19, -5.893], [-3.145, -1.889, -5.925], [-4.718, -7.645, -4.994], [-4.718, -9.611, -4.994], [-7.864, -7.645, -4.994], [-7.864, -9.611, -4.994], [-1.573, -2.548, -4.994], [-1.573, -4.514, -4.994], [-4.718, -2.548, -4.994], [-4.718, -4.514, -4.994], [-1.573, -5.086, -3.178], [-7.864, -6.978, -3.178], [-4.718, -5.086, -3.178], [-4.718, -6.978, -3.178], [-7.864, -10.184, -3.178], [-4.718, -1.881, -3.178], [-4.718, -10.184, -3.178], [-1.573, -1.881, -3.178], [-3.145, -7.645, -2.27], [-3.145, -9.611, -2.27], [-6.291, -7.645, -2.27], [-6.291, -9.611, -2.27], [-6.291, -2.548, -2.27], [-6.291, -4.514, -2.27], [-3.145, -2.548, -2.27], [-3.145, -4.514, -2.27], [-6.291, -5.086, -0.454], [-6.291, -6.978, -0.454], [-3.145, -5.086, -0.454], [-3.145, -6.978, -0.454], [-6.291, -10.184, -0.454], [-3.145, -1.881, -0.454], [-3.145, -10.184, -0.454], [-6.291, -1.881, -0.454], [-7.864, -7.645, 0.454], [-7.864, -9.611, 0.454], [-4.718, -7.645, 0.454], [-4.718, -9.611, 0.454], [-4.718, -2.548, 0.454], [-4.718, -4.514, 0.454], [-1.573, -2.548, 0.454], [-1.573, -4.514, 0.454], [-4.718, -5.086, 2.27], [-4.718, -6.978, 2.27], [-1.573, -5.086, 2.27], [-7.864, -6.978, 2.27], [-4.718, -10.184, 2.27], [-1.573, -1.881, 2.27], [-7.864, -10.184, 2.27], [-4.718, -1.881, 2.27], [-6.291, -7.645, 3.178], [-6.291, -9.611, 3.178], [-3.145, -7.645, 3.178], [-3.145, -9.611, 3.178], [-3.145, -2.548, 3.178], [-3.145, -4.514, 3.178], [-6.291, -2.548, 3.178], [-6.291, -4.514, 3.178], [-3.145, -5.086, 4.994], [-3.145, -6.978, 4.994], [-6.291, -5.086, 4.994], [-6.291, -6.978, 4.994], [-3.145, -10.184, 4.994], [-6.291, -1.881, 4.994], [-6.291, -10.184, 4.994], [-3.145, -1.881, 4.994], [-4.715, -7.641, 5.909], [-4.721, -9.604, 5.916], [-7.866, -7.656, 5.892], [-7.864, -9.616, 5.917], [-1.572, -2.538, 5.898], [-1.571, -4.501, 5.863], [-4.718, -2.541, 5.91], [-4.72, -4.508, 5.889], [-7.853, -5.086, 7.646], [-4.717, -5.076, 7.696], [-1.57, -1.864, 7.713], [-7.869, -6.983, 7.705], [-1.581, 0.025, 7.742], [-4.721, 0.011, 7.748], [-4.72, -1.883, 7.744], [-4.71, -6.979, 7.743], [-3.111, -4.495, 8.525], [-6.315, -4.502, 8.556], [-6.306, -7.661, 8.603], [-3.125, -2.527, 8.631], [-6.31, -2.543, 8.632], [-3.151, -9.605, 8.66], [-3.126, -7.652, 8.646], [-6.301, -9.611, 8.685], [-3.066, -5.074, 10.292], [-6.334, -5.077, 10.356], [-6.353, -6.964, 10.41], [-3.101, -1.839, 10.458], [-3.082, -6.959, 10.493], [-6.33, -1.866, 10.472], [-0.027, 0.025, 10.49], [-3.163, 0.036, 10.555], [-4.696, -4.449, 10.958], [-1.573, -4.457, 11.254], [-4.746, -7.542, 11.258], [-4.719, -2.493, 11.306], [-4.72, -9.49, 11.348], [-7.921, -9.662, 11.438], [-1.58, -2.51, 11.498], [-7.835, -7.672, 11.543], [-4.328, -4.957, 12.706], [-5.394, -0.486, 13.309], [-1.805, -4.736, 13.352], [-4.372, -8.939, 13.364], [-6.234, -6.762, 13.466], [-3.611, -2.576, 13.568], [-1.086, -2.249, 14.141], [-8.13, -8.4, 14.476], [-3.7, -6.529, 14.478], [-3.059, -0.242, 14.483], [-5.713, -4.279, 14.561], [-3.727, -10.156, 15.583], [-7.555, -5.992, 15.623], [-5.063, -1.927, 15.618], [-5.604, -8.088, 15.62], [-3.139, -4.089, 15.634], [-5.001, -5.664, 16.778], [-7.511, -9.728, 16.772], [-6.957, -3.588, 16.826], [-3.099, -7.729, 16.814], [-2.506, -1.606, 16.758], [-4.39, -3.251, 17.903], [-6.871, -7.328, 17.906], [-6.285, -1.224, 17.911], [-2.482, -5.3, 17.928], [-4.995, -9.387, 17.89], [-3.775, -0.848, 19.054], [-6.256, -4.947, 19.037], [-8.788, -9.015, 19.071], [-1.904, -2.873, 19.079], [-4.371, -6.984, 19.067], [-6.276, -8.64, 20.225], [-5.665, -2.525, 20.208], [-8.159, -6.621, 20.218], [-1.267, -0.491, 20.251], [-3.757, -4.573, 20.21], [-5.647, -6.211, 21.338], [-5.023, -0.093, 21.326], [-7.49, -4.217, 21.296], [-3.781, -8.289, 21.353], [-3.141, -2.129, 21.35]]}, "structure_relaxed_in_r2scan": {"lattice_angstrom": [[-6.291, 0.0, 0.0], [-3.145, -10.195, 0.0], [2.849, 4.282, 38.232]], "species": ["Ir", "Ir", "Ir", "Ir", "Ir", "Ir", "Ir", "Ir", "Ir", "Ir", "Ir", "Ir", "Ir", "Ir", "Ir", "N", "Ga", "N", "N", "Al", "Al", "Al", "Al", "N", "N", "Ga", "Ga", "N", "N", "Ga", "N", "N", "Ga", "N", "N", "Al", "Al", "Al", "Al", "N", "N", "Ga", "N", "Ga", "N", "N", "N", "Ga", "Ga", "Al", "N", "Al", "N", "Al", "N", "Al", "N", "Ga", "N", "Ga", "N", "Ga", "N", "Ga", "N", "Al", "N", "Al", "N", "Al", "N", "Al", "N", "Ga", "N", "Ga", "N", "Ga", "N", "Ga", "N", "Al", "N", "Al", "N", "Al", "N", "Al", "N", "Ga", "N", "Ga", "N", "Ga", "N", "Ga", "N", "Al", "N", "Al", "N", "Al", "N", "Al", "N", "Ga", "N", "Ga", "N", "Ga", "N", "Ga", "N", "Al", "N", "Al", "N", "Al", "N", "Al", "N", "Ga", "N", "Ga", "N", "Ga", "N", "Ga", "N", "Al", "Al", "N", "N", "Al", "Al", "N", "N", "N", "N", "Ga", "Ga", "Ga", "N", "Ga", "N", "Al", "Al", "N", "N", "N", "N", "Al", "Al", "N", "N", "Ga", "Ga", "N", "N", "Ga", "Ga", "Ga", "Ir", "Ir", "Ir", "Ir", "Ir", "Ir", "Ir", "Ir", "Ir", "Ir", "Ir", "Ir", "Ir", "Ir", "Ir", "Ir", "Ir", "Ir", "Ir", "Ir", "Ir", "Ir", "Ir", "Ir", "Ir", "Ir", "Ir", "Ir", "Ir", "Ir", "Ir", "Ir", "Ir", "Ir", "Ir", "Ir", "Ir", "Ir", "Ir", "Ir"], "cartesian_positions_angstrom": [[-7.854, -8.046, -15.809], [-2.857, 0.016, -15.776], [-3.432, -6.093, -15.738], [-5.404, -4.017, -15.715], [-0.981, -1.999, -15.696], [-5.321, -7.787, -14.731], [-4.764, -1.666, -14.678], [-3.581, -9.843, -14.651], [-2.874, -3.699, -14.616], [-7.304, -5.592, -14.587], [-7.32, -9.489, -13.62], [-4.777, -5.35, -13.593], [-2.434, -1.373, -13.512], [-2.917, -7.349, -13.418], [-6.557, -3.169, -13.396], [-2.902, -9.31, -12.896], [-6.645, -7.228, -12.824], [-6.288, -1.965, -11.536], [-3.08, -1.809, -11.476], [-3.225, -5.118, -11.411], [-6.308, -0.057, -11.303], [-3.204, 0.049, -11.317], [-6.243, -5.002, -11.292], [-3.129, -6.989, -11.305], [-6.328, -6.889, -11.035], [-4.671, -2.528, -10.613], [-1.575, -2.552, -10.551], [-1.623, -4.501, -10.506], [-4.739, -9.611, -10.441], [-4.693, -7.662, -10.42], [-4.685, -4.462, -10.381], [-7.908, -9.633, -10.349], [-7.927, -7.68, -10.317], [-4.708, -1.903, -8.707], [-1.565, -1.899, -8.689], [-1.592, -5.084, -8.648], [-1.585, -0.005, -8.624], [-4.708, -5.085, -8.603], [-4.725, -0.022, -8.578], [-4.702, -6.987, -8.594], [-7.893, -6.975, -8.544], [-6.281, -2.558, -7.769], [-6.302, -4.518, -7.732], [-3.143, -2.552, -7.76], [-6.292, -9.614, -7.704], [-3.14, -4.507, -7.707], [-3.162, -9.626, -7.697], [-6.289, -7.645, -7.707], [-3.161, -7.661, -7.668], [-3.142, -5.083, -5.898], [-3.149, -6.977, -5.873], [-6.295, -5.084, -5.909], [-6.289, -6.98, -5.893], [-3.15, -10.2, -5.894], [-6.288, -1.899, -5.927], [-6.289, -10.192, -5.897], [-3.145, -1.891, -5.923], [-4.718, -7.645, -4.994], [-4.718, -9.611, -4.994], [-7.864, -7.645, -4.994], [-7.864, -9.611, -4.994], [-1.573, -2.548, -4.994], [-1.573, -4.514, -4.994], [-4.718, -2.548, -4.994], [-4.718, -4.514, -4.994], [-1.573, -5.086, -3.178], [-7.864, -6.978, -3.178], [-4.718, -5.086, -3.178], [-4.718, -6.978, -3.178], [-7.864, -10.184, -3.178], [-4.718, -1.881, -3.178], [-4.718, -10.184, -3.178], [-1.573, -1.881, -3.178], [-3.145, -7.645, -2.27], [-3.145, -9.611, -2.27], [-6.291, -7.645, -2.27], [-6.291, -9.611, -2.27], [-6.291, -2.548, -2.27], [-6.291, -4.514, -2.27], [-3.145, -2.548, -2.27], [-3.145, -4.514, -2.27], [-6.291, -5.086, -0.454], [-6.291, -6.978, -0.454], [-3.145, -5.086, -0.454], [-3.145, -6.978, -0.454], [-6.291, -10.184, -0.454], [-3.145, -1.881, -0.454], [-3.145, -10.184, -0.454], [-6.291, -1.881, -0.454], [-7.864, -7.645, 0.454], [-7.864, -9.611, 0.454], [-4.718, -7.645, 0.454], [-4.718, -9.611, 0.454], [-4.718, -2.548, 0.454], [-4.718, -4.514, 0.454], [-1.573, -2.548, 0.454], [-1.573, -4.514, 0.454], [-4.718, -5.086, 2.27], [-4.718, -6.978, 2.27], [-1.573, -5.086, 2.27], [-7.864, -6.978, 2.27], [-4.718, -10.184, 2.27], [-1.573, -1.881, 2.27], [-7.864, -10.184, 2.27], [-4.718, -1.881, 2.27], [-6.291, -7.645, 3.178], [-6.291, -9.611, 3.178], [-3.145, -7.645, 3.178], [-3.145, -9.611, 3.178], [-3.145, -2.548, 3.178], [-3.145, -4.514, 3.178], [-6.291, -2.548, 3.178], [-6.291, -4.514, 3.178], [-3.145, -5.086, 4.994], [-3.145, -6.978, 4.994], [-6.291, -5.086, 4.994], [-6.291, -6.978, 4.994], [-3.145, -10.184, 4.994], [-6.291, -1.881, 4.994], [-6.291, -10.184, 4.994], [-3.145, -1.881, 4.994], [-4.714, -7.642, 5.915], [-4.72, -9.604, 5.914], [-7.867, -7.658, 5.896], [-7.863, -9.616, 5.916], [-1.572, -2.54, 5.903], [-1.57, -4.501, 5.859], [-4.719, -2.542, 5.918], [-4.719, -4.507, 5.886], [-7.852, -5.088, 7.648], [-4.715, -5.078, 7.7], [-1.568, -1.866, 7.712], [-7.872, -6.985, 7.702], [-1.581, 0.023, 7.747], [-4.722, 0.008, 7.754], [-4.722, -1.886, 7.746], [-4.706, -6.982, 7.744], [-3.107, -4.494, 8.518], [-6.312, -4.5, 8.549], [-6.309, -7.663, 8.606], [-3.123, -2.53, 8.639], [-6.312, -2.545, 8.648], [-3.152, -9.607, 8.661], [-3.124, -7.654, 8.668], [-6.301, -9.61, 8.679], [-3.056, -5.08, 10.293], [-6.326, -5.082, 10.354], [-6.369, -6.965, 10.396], [-3.093, -1.837, 10.455], [-3.081, -6.963, 10.512], [-6.335, -1.869, 10.484], [-0.029, 0.025, 10.504], [-3.166, 0.036, 10.559], [-4.686, -4.452, 10.939], [-1.557, -4.447, 11.242], [-4.765, -7.532, 11.263], [-4.711, -2.489, 11.318], [-4.723, -9.481, 11.349], [-7.922, -9.664, 11.428], [-1.579, -2.518, 11.519], [-7.83, -7.686, 11.59], [-4.317, -4.938, 12.697], [-5.416, -0.505, 13.335], [-1.821, -4.746, 13.351], [-4.374, -8.89, 13.362], [-6.2, -6.755, 13.451], [-3.615, -2.573, 13.556], [-1.128, -2.283, 14.266], [-8.125, -8.409, 14.471], [-3.69, -6.491, 14.502], [-3.079, -0.237, 14.506], [-5.703, -4.3, 14.552], [-3.749, -10.121, 15.568], [-7.543, -6.016, 15.608], [-5.046, -1.919, 15.616], [-5.604, -8.072, 15.606], [-3.135, -4.065, 15.626], [-4.996, -5.649, 16.786], [-7.524, -9.739, 16.771], [-6.944, -3.594, 16.785], [-3.094, -7.714, 16.796], [-2.483, -1.585, 16.761], [-4.396, -3.252, 17.896], [-6.894, -7.334, 17.897], [-6.286, -1.223, 17.9], [-2.503, -5.292, 17.911], [-5.021, -9.375, 17.88], [-3.753, -0.845, 19.041], [-6.261, -4.949, 19.034], [-8.795, -9.012, 19.043], [-1.897, -2.868, 19.047], [-4.389, -6.982, 19.041], [-6.264, -8.647, 20.206], [-5.656, -2.523, 20.174], [-8.148, -6.612, 20.18], [-1.259, -0.48, 20.203], [-3.756, -4.564, 20.18], [-5.655, -6.234, 21.308], [-5.038, -0.095, 21.298], [-7.5, -4.211, 21.281], [-3.77, -8.29, 21.302], [-3.15, -2.147, 21.305]]}}, {"contact_face": "(311)", "contact_strains_percent": [0.2, -2.1], "area_angstrom2": 48.1, "formula": "Al27Ga28Ir44N55", "electron_barrier_eV": 2.12, "hole_barrier_eV": 2.06, "interface_energy_J_per_m2": 2.84, "rough_electron_barrier_at_the_opposite_face_eV": 2.07, "k_mesh": [4, 4, 1], "largest_force_eV_per_angstrom": 0.088, "relaxation_settled": true, "thickest_mixed_layer_angstrom": 0.0, "contact_atoms": 44, "contact_atoms_over_3.6_angstrom_from_the_semiconductors": 28, "structure_from_the_learned_potential": {"lattice_angstrom": [[3.145, 5.098, 0.0], [-6.291, 5.098, 0.0], [1.369, -4.463, 38.557]], "species": ["Ir", "Ir", "Ir", "Ir", "Ir", "Ir", "Ir", "Ir", "Ir", "Ir", "Ir", "Ir", "N", "Ga", "N", "N", "Al", "Al", "Al", "N", "Ga", "N", "N", "N", "Ga", "Ga", "N", "Al", "Al", "Al", "N", "N", "N", "N", "N", "Ga", "Ga", "Ga", "Al", "N", "Al", "N", "Al", "N", "Ga", "N", "Ga", "N", "Ga", "N", "Al", "N", "Al", "N", "Al", "N", "Ga", "N", "Ga", "N", "Ga", "N", "Al", "N", "Al", "N", "Al", "N", "Ga", "N", "Ga", "N", "Ga", "N", "Al", "N", "Al", "N", "Al", "N", "Ga", "N", "Ga", "N", "Ga", "N", "Al", "N", "Al", "N", "Al", "N", "Ga", "N", "Ga", "N", "Ga", "N", "Al", "Al", "Al", "N", "N", "N", "N", "Ga", "N", "Ga", "Ga", "N", "N", "Al", "Al", "N", "N", "Al", "Ga", "N", "N", "N", "Ga", "Ga", "Ir", "Ir", "Ir", "Ir", "Ir", "Ir", "Ir", "Ir", "Ir", "Ir", "Ir", "Ir", "Ir", "Ir", "Ir", "Ir", "Ir", "Ir", "Ir", "Ir", "Ir", "Ir", "Ir", "Ir", "Ir", "Ir", "Ir", "Ir", "Ir", "Ir", "Ir", "Ir"], "cartesian_positions_angstrom": [[0.252, 2.152, -15.965], [-1.358, 7.236, -15.914], [-5.289, 4.642, -15.899], [-0.575, 4.656, -15.895], [1.043, 6.534, -14.839], [1.751, 3.973, -14.779], [-2.996, 3.984, -14.679], [-3.788, 6.523, -14.64], [0.092, 0.693, -13.734], [-1.304, 5.773, -13.62], [-0.483, 3.201, -13.553], [-2.349, 8.366, -13.52], [-3.182, 5.331, -13.145], [0.098, 7.549, -12.779], [-3.056, 8.288, -11.471], [-0.035, 3.23, -11.458], [-3.139, 10.176, -11.353], [-0.093, 5.098, -11.346], [-3.164, 5.092, -11.254], [-3.11, 3.234, -11.103], [-4.704, 7.649, -10.631], [1.539, 5.667, -10.494], [-4.736, 5.701, -10.44], [-1.607, 5.69, -10.366], [-1.602, 7.637, -10.374], [-1.497, 2.527, -10.377], [1.577, 3.195, -8.733], [1.562, 5.085, -8.642], [-4.727, 5.121, -8.607], [-1.578, 5.092, -8.568], [-1.586, 8.325, -8.591], [-1.544, 3.202, -8.588], [-0.016, 0.578, -7.73], [0.008, 5.677, -7.717], [-3.157, 5.683, -7.705], [-3.167, 7.651, -7.726], [0.034, 2.541, -7.723], [0.002, 7.644, -7.707], [-3.148, 5.107, -5.889], [-3.144, 3.212, -5.899], [-0.003, 0.009, -5.901], [-3.154, 8.309, -5.91], [0.005, 5.104, -5.894], [0.01, 3.209, -5.911], [-1.573, 7.647, -4.994], [-1.573, 5.681, -4.994], [1.573, 2.55, -4.994], [-4.718, 5.681, -4.994], [-1.573, 2.55, -4.994], [1.573, 5.681, -4.994], [-1.573, 5.109, -3.178], [-1.573, 3.217, -3.178], [-4.718, 5.109, -3.178], [-1.573, 8.314, -3.178], [1.573, 5.109, -3.178], [1.573, 3.217, -3.178], [-3.145, 2.55, -2.27], [0.0, 5.681, -2.27], [-3.145, 7.647, -2.27], [-3.145, 5.681, -2.27], [0.0, 2.55, -2.27], [0.0, 0.584, -2.27], [0.0, 5.109, -0.454], [0.0, 3.217, -0.454], [-3.145, 5.109, -0.454], [-3.145, 3.217, -0.454], [0.0, 0.012, -0.454], [-3.145, 8.314, -0.454], [-1.573, 2.55, 0.454], [1.573, 5.681, 0.454], [-1.573, 7.647, 0.454], [-1.573, 5.681, 0.454], [1.573, 2.55, 0.454], [-4.718, 5.681, 0.454], [1.573, 5.109, 2.27], [1.573, 3.217, 2.27], [-1.573, 5.109, 2.27], [-1.573, 3.217, 2.27], [-4.718, 5.109, 2.27], [-1.573, 8.314, 2.27], [0.0, 2.55, 3.178], [0.0, 0.584, 3.178], [-3.145, 2.55, 3.178], [0.0, 5.681, 3.178], [-3.145, 7.647, 3.178], [-3.145, 5.681, 3.178], [0.0, 0.012, 4.994], [-3.145, 8.314, 4.994], [0.0, 5.109, 4.994], [0.0, 3.217, 4.994], [-3.145, 5.109, 4.994], [-3.145, 3.217, 4.994], [1.575, 2.554, 5.904], [-4.72, 5.688, 5.908], [-1.573, 2.546, 5.889], [1.574, 5.68, 5.909], [-1.574, 7.651, 5.893], [-1.574, 5.688, 5.896], [-1.575, 5.109, 7.701], [1.578, 5.106, 7.725], [-4.717, 5.122, 7.723], [-1.579, 3.215, 7.704], [-1.572, 8.326, 7.708], [1.576, 3.211, 7.738], [-0.008, 5.683, 8.61], [-0.008, 7.638, 8.593], [-3.134, 5.7, 8.621], [-0.018, 2.539, 8.6], [-3.122, 7.66, 8.629], [0.001, 0.581, 8.659], [-3.17, 3.237, 10.394], [-3.138, 5.111, 10.425], [-0.013, 5.122, 10.423], [-0.042, 3.237, 10.417], [-3.104, 8.331, 10.473], [-3.135, 10.214, 10.505], [1.548, 2.575, 11.238], [1.547, 5.752, 11.27], [-4.681, 5.728, 11.296], [-1.574, 5.704, 11.31], [-1.604, 2.612, 11.345], [-1.551, 7.668, 11.455], [0.994, 5.735, 13.266], [-4.105, 5.738, 13.316], [-1.5, 5.17, 13.358], [-3.139, 3.2, 13.42], [1.662, 3.223, 13.553], [-2.335, 7.485, 14.357], [-0.777, 2.601, 14.404], [-3.132, 10.148, 14.493], [-0.004, 6.896, 15.584], [-3.964, 4.355, 15.636], [0.713, 4.403, 15.644], [-4.723, 6.879, 15.674], [-1.604, 3.668, 16.771], [-2.368, 6.201, 16.77], [-3.163, 8.768, 16.809], [-0.79, 1.139, 16.794], [-0.026, 5.523, 17.922], [-0.815, 8.074, 17.95], [-4.731, 5.522, 17.967], [0.792, 2.982, 17.956], [-1.591, 2.294, 19.12], [-2.364, 4.84, 19.087], [-3.154, 7.379, 19.118], [2.346, 4.843, 19.122], [-0.015, 4.142, 20.315], [-0.804, 6.683, 20.304], [-4.728, 4.146, 20.3], [0.778, 1.596, 20.308], [1.573, 6.017, 21.405], [-2.358, 3.441, 21.458], [-3.138, 5.987, 21.424], [-3.929, 8.558, 21.448]]}, "structure_relaxed_in_r2scan": {"lattice_angstrom": [[3.145, 5.098, 0.0], [-6.291, 5.098, 0.0], [1.353, -4.459, 38.522]], "species": ["Ir", "Ir", "Ir", "Ir", "Ir", "Ir", "Ir", "Ir", "Ir", "Ir", "Ir", "Ir", "N", "Ga", "N", "N", "Al", "Al", "Al", "N", "Ga", "N", "N", "N", "Ga", "Ga", "N", "Al", "Al", "Al", "N", "N", "N", "N", "N", "Ga", "Ga", "Ga", "Al", "N", "Al", "N", "Al", "N", "Ga", "N", "Ga", "N", "Ga", "N", "Al", "N", "Al", "N", "Al", "N", "Ga", "N", "Ga", "N", "Ga", "N", "Al", "N", "Al", "N", "Al", "N", "Ga", "N", "Ga", "N", "Ga", "N", "Al", "N", "Al", "N", "Al", "N", "Ga", "N", "Ga", "N", "Ga", "N", "Al", "N", "Al", "N", "Al", "N", "Ga", "N", "Ga", "N", "Ga", "N", "Al", "Al", "Al", "N", "N", "N", "N", "Ga", "N", "Ga", "Ga", "N", "N", "Al", "Al", "N", "N", "Al", "Ga", "N", "N", "N", "Ga", "Ga", "Ir", "Ir", "Ir", "Ir", "Ir", "Ir", "Ir", "Ir", "Ir", "Ir", "Ir", "Ir", "Ir", "Ir", "Ir", "Ir", "Ir", "Ir", "Ir", "Ir", "Ir", "Ir", "Ir", "Ir", "Ir", "Ir", "Ir", "Ir", "Ir", "Ir", "Ir", "Ir"], "cartesian_positions_angstrom": [[0.263, 2.16, -15.93], [-1.354, 7.266, -15.909], [-5.304, 4.668, -15.903], [-0.558, 4.681, -15.902], [1.026, 6.556, -14.819], [1.755, 3.989, -14.767], [-2.974, 4.027, -14.692], [-3.797, 6.532, -14.647], [0.084, 0.71, -13.737], [-1.291, 5.817, -13.643], [-0.458, 3.237, -13.548], [-2.326, 8.396, -13.547], [-3.159, 5.37, -13.138], [0.107, 7.609, -12.783], [-3.049, 8.302, -11.46], [-0.039, 3.241, -11.429], [-3.138, 10.181, -11.364], [-0.099, 5.1, -11.349], [-3.167, 5.102, -11.246], [-3.107, 3.242, -11.088], [-4.698, 7.656, -10.639], [1.54, 5.668, -10.493], [-4.741, 5.704, -10.433], [-1.607, 5.694, -10.358], [-1.605, 7.639, -10.379], [-1.492, 2.525, -10.371], [1.579, 3.194, -8.729], [1.561, 5.086, -8.651], [-4.73, 5.121, -8.611], [-1.577, 5.095, -8.572], [-1.583, 8.324, -8.584], [-1.545, 3.203, -8.576], [-0.017, 0.581, -7.727], [0.009, 5.678, -7.713], [-3.158, 5.684, -7.701], [-3.166, 7.65, -7.729], [0.036, 2.541, -7.724], [0.002, 7.642, -7.706], [-3.15, 5.106, -5.891], [-3.144, 3.212, -5.895], [-0.004, 0.008, -5.904], [-3.154, 8.309, -5.908], [0.005, 5.104, -5.896], [0.011, 3.209, -5.907], [-1.573, 7.647, -4.994], [-1.573, 5.681, -4.994], [1.573, 2.55, -4.994], [-4.718, 5.681, -4.994], [-1.573, 2.55, -4.994], [1.573, 5.681, -4.994], [-1.573, 5.109, -3.178], [-1.573, 3.217, -3.178], [-4.718, 5.109, -3.178], [-1.573, 8.314, -3.178], [1.573, 5.109, -3.178], [1.573, 3.217, -3.178], [-3.145, 2.55, -2.27], [0.0, 5.681, -2.27], [-3.145, 7.647, -2.27], [-3.145, 5.681, -2.27], [0.0, 2.55, -2.27], [0.0, 0.584, -2.27], [0.0, 5.109, -0.454], [0.0, 3.217, -0.454], [-3.145, 5.109, -0.454], [-3.145, 3.217, -0.454], [0.0, 0.012, -0.454], [-3.145, 8.314, -0.454], [-1.573, 2.55, 0.454], [1.573, 5.681, 0.454], [-1.573, 7.647, 0.454], [-1.573, 5.681, 0.454], [1.573, 2.55, 0.454], [-4.718, 5.681, 0.454], [1.573, 5.109, 2.27], [1.573, 3.217, 2.27], [-1.573, 5.109, 2.27], [-1.573, 3.217, 2.27], [-4.718, 5.109, 2.27], [-1.573, 8.314, 2.27], [0.0, 2.55, 3.178], [0.0, 0.584, 3.178], [-3.145, 2.55, 3.178], [0.0, 5.681, 3.178], [-3.145, 7.647, 3.178], [-3.145, 5.681, 3.178], [0.0, 0.012, 4.994], [-3.145, 8.314, 4.994], [0.0, 5.109, 4.994], [0.0, 3.217, 4.994], [-3.145, 5.109, 4.994], [-3.145, 3.217, 4.994], [1.575, 2.553, 5.908], [-4.719, 5.688, 5.905], [-1.573, 2.543, 5.89], [1.574, 5.678, 5.907], [-1.574, 7.648, 5.894], [-1.573, 5.686, 5.892], [-1.576, 5.1, 7.699], [1.577, 5.098, 7.727], [-4.717, 5.113, 7.724], [-1.578, 3.205, 7.702], [-1.571, 8.316, 7.707], [1.577, 3.203, 7.741], [-0.012, 5.676, 8.604], [-0.006, 7.63, 8.598], [-3.131, 5.688, 8.614], [-0.019, 2.531, 8.61], [-3.12, 7.647, 8.636], [0.002, 0.574, 8.648], [-3.166, 3.223, 10.396], [-3.134, 5.094, 10.426], [-0.018, 5.111, 10.422], [-0.042, 3.23, 10.418], [-3.099, 8.315, 10.47], [-3.134, 10.193, 10.496], [1.55, 2.55, 11.246], [1.547, 5.75, 11.23], [-4.679, 5.709, 11.27], [-1.577, 5.698, 11.318], [-1.596, 2.598, 11.362], [-1.549, 7.658, 11.469], [0.998, 5.76, 13.232], [-4.086, 5.766, 13.293], [-1.477, 5.222, 13.382], [-3.114, 3.228, 13.401], [1.652, 3.253, 13.536], [-2.324, 7.518, 14.364], [-0.752, 2.574, 14.399], [-3.14, 10.184, 14.487], [-0.016, 6.916, 15.578], [-3.973, 4.372, 15.615], [0.694, 4.407, 15.629], [-4.732, 6.915, 15.649], [-1.61, 3.694, 16.752], [-2.383, 6.228, 16.769], [-3.156, 8.787, 16.793], [-0.804, 1.155, 16.775], [-0.025, 5.545, 17.908], [-0.824, 8.096, 17.938], [-4.735, 5.535, 17.944], [0.786, 2.997, 17.952], [-1.594, 2.315, 19.092], [-2.358, 4.855, 19.074], [-3.166, 7.402, 19.104], [2.337, 4.867, 19.106], [-0.03, 4.157, 20.291], [-0.807, 6.714, 20.255], [-4.73, 4.165, 20.27], [0.779, 1.619, 20.265], [1.564, 6.031, 21.395], [-2.37, 3.457, 21.438], [-3.157, 6.013, 21.408], [-3.932, 8.577, 21.425]]}}], "notes_on_the_results": {"notes": ["the search could add or remove atoms at the chemical potentials given, as if from a reservoir, and the interface energy includes what that gained; had the two crystals been their only source, with pure elements left over or the alloy's proportions shifted, the same cells would give 2.80 J/m², or less if those elements reacted in turn"]}, "run_times": ["structure search with the learned potential PET-MAD, 5 runs (153 to 202 atoms): 578 to 997 s each on 16 vCPUs (AMD EPYC, Intel Xeon).", "r²SCAN relaxation in our DFT code, 3 runs (153 to 202 atoms): 165 to 208 s each on 16 vCPUs (AMD EPYC).", "r²SCAN single point in our DFT code (153 atoms): 579 s on 16 vCPUs (AMD EPYC).", "r²SCAN single point in our DFT code, 2 runs (154 to 202 atoms): 245 to 350 s each on 16 vCPUs (AMD EPYC, Intel Xeon)."]}